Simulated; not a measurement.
{"formula": "CaY2ZrO6", "space_group": "R3", "property": "Raman spectrum", "method": {"name": "harmonic modes at Γ, from force constants, Born charges and Raman tensors by perturbation theory in r²SCAN, with Placzek's formula for a powder's areas at 532 nm and 300 K, off resonance", "program": "The DFT code, with our own scripts for the modes, their symmetries and their areas", "known_error": "In our tests on 40 insulators, half of 110 measured Raman lines were met within 1.4%, and nine in ten within 7%; the line of largest area was the one that is measured strongest in 8 of 10 crystals (whose spectra we took from memory), and no efficiency was set against a measured one."}, "notes": ["Strongest means of largest area. Widths aren't calculated, and a narrow line may stand taller.", "Only a few kinds of bond are examined in naming a mode's motion, so it may also stretch others.", "Stability away from Γ wasn't calculated.", "The remaining notes are on the crystal's structure and ground state.", "The gap in r²SCAN is typically 20 to 30% too narrow, by our tests."], "values": {"lines_allowed_by_symmetry": 18, "strongest_line_cm-1": 496, "strongest_line_percent_of_area": 26, "strongest_line_efficiency_1e-9_per_cm_per_sr": 78, "total_efficiency_1e-9_per_cm_per_sr": 300, "lines": [{"frequency_cm-1": 153, "symmetry": "A", "area_percent_of_strongest": 1, "kinetic_energy_and_motion": "Y 66%, Zr 21%"}, {"frequency_cm-1": 188, "symmetry": "E", "area_percent_of_strongest": 10, "kinetic_energy_and_motion": "Y 76%, Zr 18%"}, {"frequency_cm-1": 219, "symmetry": "A", "area_percent_of_strongest": 14, "kinetic_energy_and_motion": "Y 45%, Ca 40%"}, {"frequency_cm-1": 229, "symmetry": "E", "area_percent_of_strongest": 23, "kinetic_energy_and_motion": "Y 39%, Ca 28%, Zr 18%"}, {"frequency_cm-1": 245, "symmetry": "A", "area_percent_of_strongest": 11, "kinetic_energy_and_motion": "O 47%, Ca 28%, Y 25%"}, {"frequency_cm-1": 253, "symmetry": "E", "area_percent_of_strongest": 48, "kinetic_energy_and_motion": "O 62%, Y 17%, Ca 15%"}, {"frequency_cm-1": 275, "symmetry": "E", "area_percent_of_strongest": 58, "kinetic_energy_and_motion": "O 42%, Ca 37%"}, {"frequency_cm-1": 309, "symmetry": "E", "area_percent_of_strongest": 3, "kinetic_energy_and_motion": "O 76%, Zr 17%"}, {"frequency_cm-1": 312, "symmetry": "A", "area_percent_of_strongest": "<1", "kinetic_energy_and_motion": "O 47%, Zr 32%"}, {"frequency_cm-1": 325, "symmetry": "A", "area_percent_of_strongest": 7, "kinetic_energy_and_motion": "O 86%"}, {"frequency_cm-1": 376, "symmetry": "E", "area_percent_of_strongest": 20, "kinetic_energy_and_motion": "O 91%; stretches Y–O"}, {"frequency_cm-1": 386, "symmetry": "A", "area_percent_of_strongest": 7, "kinetic_energy_and_motion": "O 94%; stretches Y–O"}, {"frequency_cm-1": 412, "symmetry": "E", "area_percent_of_strongest": 40, "kinetic_energy_and_motion": "O 93%"}, {"frequency_cm-1": 440, "symmetry": "A", "area_percent_of_strongest": 16, "kinetic_energy_and_motion": "O 97%; stretches Zr–O"}, {"frequency_cm-1": 462, "symmetry": "E", "area_percent_of_strongest": 1, "kinetic_energy_and_motion": "O 96%"}, {"frequency_cm-1": 496, "symmetry": "E", "area_percent_of_strongest": 100, "kinetic_energy_and_motion": "O 98%; stretches Y–O"}, {"frequency_cm-1": 583, "symmetry": "A", "area_percent_of_strongest": 5, "kinetic_energy_and_motion": "O 100%; stretches Y–O"}, {"frequency_cm-1": 631, "symmetry": "A", "area_percent_of_strongest": 24, "kinetic_energy_and_motion": "O 100%; stretches Zr–O"}], "optical_modes_by_where_symmetry_allows_them": {"Raman and infrared": "9A + 9E"}, "mean_electronic_permittivity": 3.87}, "structure": {"cell": {"a": 5.707, "c": 14.949}, "sites": [["Ca", "3a", 0, 0, 0], ["Y", "3a", 0, 0, 0.2188], ["Y", "3a", 0, 0, 0.7207], ["Zr", "3a", 0, 0, 0.5086], ["O", "9b", 0.01, 0.3697, 0.7807], ["O", "9b", 0.0586, 0.6748, 0.2741]], "relaxed_in": "r²SCAN", "starting_structure": "a calculated one from the Alexandria database"}, "ground_state": {"method": "r²SCAN", "program": "dft", "energy_above_hull_meV_per_atom": 43, "magnetic_order": "none"}, "notes_on_the_results": {"notes": ["For the three strongest lines, the sites with at least 15% of the kinetic energy are: O1 (53%) and O2 (45%) in the E line at 496 cm⁻¹; Ca (37%) and O1 (34%) in the E line at 275 cm⁻¹; O1 (48%), Y1 (17%) and Ca (15%) in the E line at 253 cm⁻¹. An element's sites are numbered in the structure's order.", "Polar modes are given at their transverse frequencies, with only the Raman area that is scattered within about 15 cm⁻¹ of those. Their longitudinal and oblique waves scatter at other frequencies, up to 658 cm⁻¹, and are left out of the lines, the total and the shares."]}, "run_times": {"this_property": ["r²SCAN DFPT Γ-point phonons, permittivity and Born charges with their ground state (10 atoms, 4×4×4 k-mesh, further k-points of its own for the field's response): 19 s on 16 vCPUs (AMD EPYC).", "r²SCAN DFPT Raman tensors and χ⁽²⁾ with their ground state (10 atoms, 3×3×3 k-mesh, further k-points of its own for the field's response): 54 s on 16 vCPUs (Intel Xeon).", "Together these used 19 vCPU-minutes."]}}